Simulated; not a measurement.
{"material": "amorphous Sc₀.₉Y₀.₁O₁.₅ on GaN", "family": "amorphous insulators on GaN and silicon carbide", "design": {"channel": "GaN", "host": "Sc", "guest": "Y", "share": 0.1, "nitrogen": 0}, "what": "one periodic stack of amorphous Sc₀.₉Y₀.₁O₁.₅ and GaN(0001), with two interfaces", "formula": "Ga120Sc40Y4H18N120O75", "method": "Quenched from the melt with the learned potential PET-MAD, and partly relaxed in r²SCAN with the channel's inner planes held. The barriers use this stack's line-up, HSE06 edges for the channel, and dielectric-dependent PBE0 edges for the vibrating glass. The channel is two mirrored halves, whose backs are capped with hydrogen and face each other across a gap.", "check_against_measurements": {"summary": "Barriers for holes were compared with 18 photoemission values from three groups, mostly of simple oxides on GaN. A change of insulator within one group's values was 0.63 eV off, against 1.03 eV for predicting no change, but among the metal oxides alone it was hardly better than predicting no change. Barriers for electrons failed the same check (1.6 eV off, no better than no change), and oxynitrides, the interface's own dipole and the other properties are unchecked.", "properties": {"barrier for holes": {"bar": "missed, with an error in a change of 0.63 eV, where 0.5 was allowed and predicting no change gives 1.03", "least_change_taken_as_resolved": "0.65 eV"}}, "failed": {"barrier for electrons": "an error in a change of 1.63 eV, against a bar of 0.50 and 1.60 for predicting no change"}}, "known_limit": "Against 12 measured cases on GaN and SiC, ten of this method's conduction edges were within about 0.8 eV, as often high as low. MgO's was about 3 eV too low, and that of an oxide of Al and Ti 1.5 eV too high. So a change in the barrier for electrons between insulators was no better than predicting none.", "caveats": ["By our own rule, a cell is partly crystallised if its cations' strongest Bragg peak is over half a perfect crystal's. Glassy ones have 0.15 to 0.4 of it, and some lie between.", "The hybrid's gaps of these glasses can miss those of real films by about 2 eV either way. Silica's is 9.9 eV against a measured 8.9 (Afanas'ev and Stesmans, 2000), and MgO's barriers on GaN are 2.3 eV for holes and 0.1 for electrons, against a measured 1.2 and 2.8 (Supardan and colleagues, 2019)."], "quench_ps": 13.8, "partly_crystallised": false, "strongest_bragg_peak_of_the_cations": 0.332, "barriers_ev": {"electrons": 1.531, "holes": 1.274}, "r2scan_gap_at_one_k_point_ev": 2.36, "largest_force_left_ev_angstrom": 0.06, "structure_from_learned_potential": {"lattice_angstrom": [[9.567, 5.524, 0.0], [-9.567, 5.524, 0.0], [0.0, 0.0, 44.487]], "sites_fractional": [["Ga", 0.0076, 0.498, 0.6299], ["Ga", 0.1728, 0.8303, 0.6303], ["Ga", 0.004, 0.9937, 0.6331], ["Ga", 0.1727, 0.3284, 0.6308], ["Ga", 0.3376, 0.6621, 0.6299], ["Ga", 0.3385, 0.1625, 0.6311], ["Ga", 0.5074, 0.497, 0.6322], ["Ga", 0.6699, 0.8298, 0.632], ["Ga", 0.5052, 0.9957, 0.6314], ["Ga", 0.672, 0.3318, 0.6288], ["Ga", 0.8392, 0.6649, 0.631], ["Ga", 0.8444, 0.1632, 0.6305], ["N", 0.1729, 0.6652, 0.6155], ["N", 0.3401, 0.9974, 0.6166], ["N", 0.1688, 0.1604, 0.6169], ["N", 0.3395, 0.4951, 0.6167], ["N", 0.5045, 0.8301, 0.6165], ["N", 0.5034, 0.3294, 0.616], ["N", 0.6714, 0.664, 0.6171], ["N", 0.8382, 0.9942, 0.617], ["N", 0.674, 0.163, 0.617], ["N", 0.8402, 0.4992, 0.6161], ["N", 0.0047, 0.8307, 0.6166], ["N", 0.0071, 0.3311, 0.6162], ["Ga", 0.1676, 0.6668, 0.572], ["Ga", 0.3344, 0.9998, 0.5726], ["Ga", 0.1664, 0.1653, 0.5729], ["Ga", 0.3343, 0.4991, 0.5726], ["Ga", 0.5008, 0.8331, 0.5726], ["Ga", 0.4999, 0.3329, 0.5723], ["Ga", 0.667, 0.6662, 0.5729], ["Ga", 0.834, 0.9987, 0.5729], ["Ga", 0.6675, 0.1657, 0.5726], ["Ga", 0.8345, 0.5005, 0.5722], ["Ga", 0.0005, 0.8334, 0.5727], ["Ga", 0.0009, 0.333, 0.5723], ["N", 0.0, 0.5, 0.5579], ["N", 0.1667, 0.8333, 0.5579], ["N", 0.0, 0.0, 0.5579], ["N", 0.1667, 0.3333, 0.5579], ["N", 0.3333, 0.6667, 0.5579], ["N", 0.3333, 0.1667, 0.5579], ["N", 0.5, 0.5, 0.5579], ["N", 0.6667, 0.8333, 0.5579], ["N", 0.5, 0.0, 0.5579], ["N", 0.6667, 0.3333, 0.5579], ["N", 0.8333, 0.6667, 0.5579], ["N", 0.8333, 0.1667, 0.5579], ["Ga", 0.0, 0.5, 0.5139], ["Ga", 0.1667, 0.8333, 0.5139], ["Ga", 0.0, 0.0, 0.5139], ["Ga", 0.1667, 0.3333, 0.5139], ["Ga", 0.3333, 0.6667, 0.5139], ["Ga", 0.3333, 0.1667, 0.5139], ["Ga", 0.5, 0.5, 0.5139], ["Ga", 0.6667, 0.8333, 0.5139], ["Ga", 0.5, 0.0, 0.5139], ["Ga", 0.6667, 0.3333, 0.5139], ["Ga", 0.8333, 0.6667, 0.5139], ["Ga", 0.8333, 0.1667, 0.5139], ["N", 0.1667, 0.6667, 0.4995], ["N", 0.3333, 1.0, 0.4995], ["N", 0.1667, 0.1667, 0.4995], ["N", 0.3333, 0.5, 0.4995], ["N", 0.5, 0.8333, 0.4995], ["N", 0.5, 0.3333, 0.4995], ["N", 0.6667, 0.6667, 0.4995], ["N", 0.8333, 1.0, 0.4995], ["N", 0.6667, 0.1667, 0.4995], ["N", 0.8333, 0.5, 0.4995], ["N", 0.0, 0.8333, 0.4995], ["N", 1.0, 0.3333, 0.4995], ["Ga", 0.1667, 0.6667, 0.4555], ["Ga", 0.3333, 1.0, 0.4555], ["Ga", 0.1667, 0.1667, 0.4555], ["Ga", 0.3333, 0.5, 0.4555], ["Ga", 0.5, 0.8333, 0.4555], ["Ga", 0.5, 0.3333, 0.4555], ["Ga", 0.6667, 0.6667, 0.4555], ["Ga", 0.8333, 1.0, 0.4555], ["Ga", 0.6667, 0.1667, 0.4555], ["Ga", 0.8333, 0.5, 0.4555], ["Ga", 0.0, 0.8333, 0.4555], ["Ga", 1.0, 0.3333, 0.4555], ["N", 0.0, 0.5, 0.4412], ["N", 0.1667, 0.8333, 0.4412], ["N", 0.0, 0.0, 0.4412], ["N", 0.1667, 0.3333, 0.4412], ["N", 0.3333, 0.6667, 0.4412], ["N", 0.3333, 0.1667, 0.4412], ["N", 0.5, 0.5, 0.4412], ["N", 0.6667, 0.8333, 0.4412], ["N", 0.5, 0.0, 0.4412], ["N", 0.6667, 0.3333, 0.4412], ["N", 0.8333, 0.6667, 0.4412], ["N", 0.8333, 0.1667, 0.4412], ["Ga", 0.0, 0.5, 0.3972], ["Ga", 0.1667, 0.8333, 0.3972], ["Ga", 0.0, 0.0, 0.3972], ["Ga", 0.1667, 0.3333, 0.3972], ["Ga", 0.3333, 0.6667, 0.3972], ["Ga", 0.3333, 0.1667, 0.3972], ["Ga", 0.5, 0.5, 0.3972], ["Ga", 0.6667, 0.8333, 0.3972], ["Ga", 0.5, 0.0, 0.3972], ["Ga", 0.6667, 0.3333, 0.3972], ["Ga", 0.8333, 0.6667, 0.3972], ["Ga", 0.8333, 0.1667, 0.3972], ["N", 0.1667, 0.6667, 0.3828], ["N", 0.3333, 1.0, 0.3828], ["N", 0.1667, 0.1667, 0.3828], ["N", 0.3333, 0.5, 0.3828], ["N", 0.5, 0.8333, 0.3828], ["N", 0.5, 0.3333, 0.3828], ["N", 0.6667, 0.6667, 0.3828], ["N", 0.8333, 1.0, 0.3828], ["N", 0.6667, 0.1667, 0.3828], ["N", 0.8333, 0.5, 0.3828], ["N", 0.0, 0.8333, 0.3828], ["N", 1.0, 0.3333, 0.3828], ["H", 0.3333, 1.0, 0.3598], ["H", 0.1667, 0.1667, 0.3598], ["H", 0.3333, 0.5, 0.3598], ["H", 0.5, 0.8333, 0.3598], ["H", 0.6667, 0.6667, 0.3598], ["H", 0.6667, 0.1667, 0.3598], ["H", 0.8333, 0.5, 0.3598], ["H", 0.0, 0.8333, 0.3598], ["H", 1.0, 0.3333, 0.3598], ["Ga", 0.9959, 0.5, 0.0009], ["Ga", 0.1643, 0.8367, 0.0005], ["Ga", 0.9984, 0.0046, 0.0006], ["Ga", 0.1649, 0.3363, 0.0006], ["Ga", 0.33, 0.6679, 1.0], ["Ga", 0.3313, 0.1693, 0.0], ["Ga", 0.498, 0.5018, 0.9997], ["Ga", 0.6641, 0.8346, 0.0006], ["Ga", 0.4973, 0.0047, 0.9997], ["Ga", 0.6642, 0.3389, 0.9999], ["Ga", 0.8311, 0.6703, 0.0004], ["Ga", 0.8294, 0.1696, 0.0005], ["N", 0.1643, 0.6693, 0.0142], ["N", 0.3312, 0.0022, 0.0145], ["N", 0.1648, 0.1699, 0.0147], ["N", 0.3309, 0.5026, 0.0144], ["N", 0.4968, 0.8362, 0.0139], ["N", 0.4954, 0.3356, 0.0146], ["N", 0.6635, 0.6684, 0.0149], ["N", 0.8305, 0.0023, 0.0144], ["N", 0.6634, 0.169, 0.0144], ["N", 0.8324, 0.5048, 0.0147], ["N", 0.999, 0.8379, 0.0147], ["N", 0.9975, 0.3335, 0.0149], ["Ga", 0.1666, 0.6671, 0.0582], ["Ga", 0.3333, 0.0004, 0.0583], ["Ga", 0.1668, 0.1671, 0.0584], ["Ga", 0.3334, 0.5003, 0.0582], ["Ga", 0.4996, 0.8338, 0.058], ["Ga", 0.4994, 0.3337, 0.0582], ["Ga", 0.6662, 0.6666, 0.0584], ["Ga", 0.8331, 0.0004, 0.0584], ["Ga", 0.6662, 0.1669, 0.0582], ["Ga", 0.8332, 0.5006, 0.0583], ["Ga", 1.0, 0.8339, 0.0584], ["Ga", 0.9999, 0.3331, 0.0585], ["N", 0.0, 0.5, 0.0728], ["N", 0.1667, 0.8333, 0.0728], ["N", 0.0, 0.0, 0.0728], ["N", 0.1667, 0.3333, 0.0728], ["N", 0.3333, 0.6667, 0.0728], ["N", 0.3333, 0.1667, 0.0728], ["N", 0.5, 0.5, 0.0728], ["N", 0.6667, 0.8333, 0.0728], ["N", 0.5, 0.0, 0.0728], ["N", 0.6667, 0.3333, 0.0728], ["N", 0.8333, 0.6667, 0.0728], ["N", 0.8333, 0.1667, 0.0728], ["Ga", 0.0, 0.5, 0.1168], ["Ga", 0.1667, 0.8333, 0.1168], ["Ga", 0.0, 0.0, 0.1168], ["Ga", 0.1667, 0.3333, 0.1168], ["Ga", 0.3333, 0.6667, 0.1168], ["Ga", 0.3333, 0.1667, 0.1168], ["Ga", 0.5, 0.5, 0.1168], ["Ga", 0.6667, 0.8333, 0.1168], ["Ga", 0.5, 0.0, 0.1168], ["Ga", 0.6667, 0.3333, 0.1168], ["Ga", 0.8333, 0.6667, 0.1168], ["Ga", 0.8333, 0.1667, 0.1168], ["N", 0.1667, 0.6667, 0.1311], ["N", 0.3333, 1.0, 0.1311], ["N", 0.1667, 0.1667, 0.1311], ["N", 0.3333, 0.5, 0.1311], ["N", 0.5, 0.8333, 0.1311], ["N", 0.5, 0.3333, 0.1311], ["N", 0.6667, 0.6667, 0.1311], ["N", 0.8333, 1.0, 0.1311], ["N", 0.6667, 0.1667, 0.1311], ["N", 0.8333, 0.5, 0.1311], ["N", 0.0, 0.8333, 0.1311], ["N", 1.0, 0.3333, 0.1311], ["Ga", 0.1667, 0.6667, 0.1751], ["Ga", 0.3333, 1.0, 0.1751], ["Ga", 0.1667, 0.1667, 0.1751], ["Ga", 0.3333, 0.5, 0.1751], ["Ga", 0.5, 0.8333, 0.1751], ["Ga", 0.5, 0.3333, 0.1751], ["Ga", 0.6667, 0.6667, 0.1751], ["Ga", 0.8333, 1.0, 0.1751], ["Ga", 0.6667, 0.1667, 0.1751], ["Ga", 0.8333, 0.5, 0.1751], ["Ga", 0.0, 0.8333, 0.1751], ["Ga", 1.0, 0.3333, 0.1751], ["N", 0.0, 0.5, 0.1895], ["N", 0.1667, 0.8333, 0.1895], ["N", 0.0, 0.0, 0.1895], ["N", 0.1667, 0.3333, 0.1895], ["N", 0.3333, 0.6667, 0.1895], ["N", 0.3333, 0.1667, 0.1895], ["N", 0.5, 0.5, 0.1895], ["N", 0.6667, 0.8333, 0.1895], ["N", 0.5, 0.0, 0.1895], ["N", 0.6667, 0.3333, 0.1895], ["N", 0.8333, 0.6667, 0.1895], ["N", 0.8333, 0.1667, 0.1895], ["Ga", 0.0, 0.5, 0.2335], ["Ga", 0.1667, 0.8333, 0.2335], ["Ga", 0.0, 0.0, 0.2335], ["Ga", 0.1667, 0.3333, 0.2335], ["Ga", 0.3333, 0.6667, 0.2335], ["Ga", 0.3333, 0.1667, 0.2335], ["Ga", 0.5, 0.5, 0.2335], ["Ga", 0.6667, 0.8333, 0.2335], ["Ga", 0.5, 0.0, 0.2335], ["Ga", 0.6667, 0.3333, 0.2335], ["Ga", 0.8333, 0.6667, 0.2335], ["Ga", 0.8333, 0.1667, 0.2335], ["N", 0.1667, 0.6667, 0.2479], ["N", 0.3333, 1.0, 0.2479], ["N", 0.1667, 0.1667, 0.2479], ["N", 0.3333, 0.5, 0.2479], ["N", 0.5, 0.8333, 0.2479], ["N", 0.5, 0.3333, 0.2479], ["N", 0.6667, 0.6667, 0.2479], ["N", 0.8333, 1.0, 0.2479], ["N", 0.6667, 0.1667, 0.2479], ["N", 0.8333, 0.5, 0.2479], ["N", 0.0, 0.8333, 0.2479], ["N", 1.0, 0.3333, 0.2479], ["H", 0.3333, 1.0, 0.2708], ["H", 0.1667, 0.1667, 0.2708], ["H", 0.3333, 0.5, 0.2708], ["H", 0.5, 0.8333, 0.2708], ["H", 0.6667, 0.6667, 0.2708], ["H", 0.6667, 0.1667, 0.2708], ["H", 0.8333, 0.5, 0.2708], ["H", 0.0, 0.8333, 0.2708], ["H", 1.0, 0.3333, 0.2708], ["O", 0.2513, 0.6495, 0.8349], ["Sc", 0.8065, 0.8218, 0.7012], ["Sc", 0.5322, 0.4862, 0.8677], ["Sc", 0.315, 0.1508, 0.8713], ["Sc", 0.014, 0.6576, 0.6941], ["O", 0.8986, 0.8251, 0.8471], ["O", 0.6169, 0.7955, 0.7356], ["O", 0.997, 0.7053, 0.9077], ["Y", 0.6451, 0.2087, 0.9282], ["O", 0.0309, 0.4082, 0.7852], ["O", 0.179, 0.324, 0.6732], ["Sc", 0.0581, 0.5464, 0.8195], ["O", 0.1799, 0.9479, 0.7842], ["O", 0.3168, 0.3388, 0.9029], ["Sc", 0.3748, 0.3773, 0.8067], ["Sc", 0.6236, 0.8578, 0.8718], ["Sc", 0.0285, 0.823, 0.8127], ["O", 0.1892, 0.2955, 0.7834], ["O", 0.3469, 0.4503, 0.8455], ["Sc", 0.4913, 0.84, 0.9342], ["O", 0.6475, 0.8467, 0.8016], ["O", 0.6556, 0.9932, 0.9085], ["O", 0.6559, 0.3437, 0.9602], ["O", 0.0199, 0.3463, 0.8446], ["O", 0.8158, 0.131, 0.7832], ["Sc", 0.3538, 0.3255, 0.6969], ["O", 0.0394, 0.5142, 0.6709], ["O", 0.7226, 0.53, 0.8422], ["O", 0.588, 0.6818, 0.852], ["O", 0.8756, 0.4945, 0.7233], ["O", 0.8281, 0.1728, 0.9583], ["Sc", 0.4292, 0.7384, 0.8094], ["O", 0.1391, 0.1644, 0.8538], ["Sc", 0.2192, 0.8097, 0.7554], ["O", 0.4481, 0.1446, 0.9021], ["O", 0.794, 0.4331, 0.7814], ["O", 0.3785, 0.8688, 0.7887], ["O", 0.9897, 0.1694, 0.9061], ["Y", 0.1382, 0.6552, 0.9299], ["O", 0.3451, 0.002, 0.7314], ["Sc", 0.6635, 0.6621, 0.9333], ["O", 0.4971, 0.5248, 0.9586], ["Sc", 0.6562, 0.054, 0.8129], ["Sc", 0.8663, 0.6573, 0.8735], ["Sc", 0.005, 0.2217, 0.8056], ["O", 0.7421, 0.6426, 0.7277], ["O", 0.3337, 0.4715, 0.7236], ["O", 0.6611, 0.8457, 0.9586], ["O", 0.5197, 0.3584, 0.7265], ["Sc", 0.2778, 0.8102, 0.8607], ["O", 0.8379, 0.862, 0.9074], ["O", 0.1706, 0.3395, 0.958], ["Sc", 0.6547, 0.3546, 0.815], ["Sc", 0.966, 0.0058, 0.8715], ["O", 0.0352, 0.3342, 0.7266], ["O", 0.2268, 0.6505, 0.7306], ["O", 0.8453, 0.3259, 0.9048], ["Sc", 0.0111, 0.1576, 0.7007], ["O", 0.5229, 0.4756, 0.6732], ["O", 0.3228, 0.8324, 0.9062], ["O", 0.2659, 0.9755, 0.8455], ["O", 0.9963, 0.0184, 0.9583], ["Sc", 0.7058, 0.6898, 0.8175], ["Sc", 0.1981, 0.9895, 0.6987], ["Sc", 0.9898, 0.8448, 0.9346], ["Sc", 0.8653, 0.3331, 0.7525], ["O", 0.9904, 0.0372, 0.7924], ["O", 0.3433, 0.6509, 0.6713], ["O", 0.3693, 0.2075, 0.7811], ["O", 0.8603, 0.1637, 0.6727], ["O", 0.6804, 0.1942, 0.731], ["O", 0.0055, 0.4881, 0.9601], ["Y", 0.5349, 0.5748, 0.7484], ["Sc", 0.5024, 0.1856, 0.7474], ["O", 0.3771, 0.5691, 0.7835], ["O", 0.8058, 0.0316, 0.8535], ["O", 0.4942, 0.8946, 0.8464], ["O", 0.1679, 0.8286, 0.6718], ["O", 0.1555, 0.838, 0.9582], ["Y", 0.4854, 0.8121, 0.7007], ["Sc", 0.6875, 0.4781, 0.6973], ["O", 0.6783, 0.555, 0.8996], ["O", 0.853, 0.7606, 0.7851], ["O", 0.1545, 0.0178, 0.9067], ["O", 0.5761, 0.5048, 0.7938], ["Sc", 0.8039, 0.9375, 0.7691], ["O", 0.5297, 0.9974, 0.6735], ["Sc", 0.184, 0.4965, 0.6948], ["O", 0.5032, 0.6876, 0.9098], ["Sc", 0.8807, 0.6235, 0.7576], ["O", 0.165, 0.4835, 0.9072], ["O", 0.8304, 0.704, 0.96], ["O", 0.6873, 0.3316, 0.6702], ["Sc", 0.1742, 0.1807, 0.9337], ["O", 0.7189, 0.2315, 0.8389], ["Sc", 0.2004, 0.4634, 0.7581], ["Sc", 0.8209, 0.0088, 0.9344], ["O", 0.4837, 0.0047, 0.9571], ["O", 0.1865, 0.1535, 0.7217], ["O", 0.8927, 0.9939, 0.7284], ["Sc", 0.1841, 0.3609, 0.871], ["O", 0.6638, 0.8207, 0.6737], ["O", 0.5651, 0.1526, 0.7913], ["O", 0.8454, 0.6601, 0.6734], ["O", 0.3292, 0.1543, 0.6726], ["Sc", 0.9914, 0.3343, 0.9336], ["Sc", 0.3408, 0.5089, 0.9318], ["Sc", 0.6962, 0.1734, 0.6876], ["O", 0.4608, 0.2892, 0.8411], ["Sc", 0.364, 0.0411, 0.8053], ["O", 0.0559, 0.6778, 0.7859], ["Sc", 0.8454, 0.2252, 0.8686], ["Sc", 0.3191, 0.0045, 0.9316], ["O", 0.3287, 0.6702, 0.9576], ["Sc", 0.1647, 0.1108, 0.7662], ["O", 0.0383, 0.6855, 0.8465], ["O", 0.9998, 0.9822, 0.6755], ["O", 0.3048, 0.1472, 0.959], ["O", 0.0547, 0.7953, 0.7285]]}, "structure_after_r2scan": {"lattice_angstrom": [[9.567, 5.524, 0.0], [-9.567, 5.524, 0.0], [0.0, 0.0, 44.487]], "sites_fractional": [["Ga", 0.0055, 0.5013, 0.6296], ["Ga", 0.1714, 0.8333, 0.6305], ["Ga", 0.0038, 0.9978, 0.6322], ["Ga", 0.1708, 0.332, 0.6303], ["Ga", 0.3363, 0.6649, 0.6295], ["Ga", 0.3378, 0.1667, 0.6309], ["Ga", 0.5058, 0.5002, 0.6314], ["Ga", 0.6707, 0.8325, 0.6316], ["Ga", 0.5044, 0.9994, 0.6307], ["Ga", 0.6708, 0.3364, 0.6283], ["Ga", 0.8393, 0.6682, 0.6312], ["Ga", 0.8421, 0.1663, 0.6303], ["N", 0.1721, 0.6685, 0.6154], ["N", 0.3389, 0.0006, 0.6166], ["N", 0.1686, 0.1644, 0.6166], ["N", 0.3381, 0.4982, 0.6163], ["N", 0.5047, 0.8332, 0.6165], ["N", 0.5023, 0.3326, 0.6156], ["N", 0.6716, 0.6669, 0.6168], ["N", 0.8376, 0.998, 0.6167], ["N", 0.6729, 0.1671, 0.6167], ["N", 0.8393, 0.5029, 0.6158], ["N", 0.0042, 0.8338, 0.6164], ["N", 0.0053, 0.3341, 0.6159], ["Ga", 0.1675, 0.6674, 0.5721], ["Ga", 0.3341, 0.0002, 0.5726], ["Ga", 0.1665, 0.1659, 0.5727], ["Ga", 0.3341, 0.4995, 0.5725], ["Ga", 0.5009, 0.8334, 0.5726], ["Ga", 0.4996, 0.3333, 0.5722], ["Ga", 0.6673, 0.6667, 0.5728], ["Ga", 0.834, 0.9993, 0.5728], ["Ga", 0.6675, 0.1664, 0.5725], ["Ga", 0.8345, 0.5012, 0.5721], ["Ga", 0.0003, 0.8336, 0.5727], ["Ga", 0.0008, 0.3335, 0.5722], ["N", 0.0, 0.5, 0.5579], ["N", 0.1667, 0.8333, 0.5579], ["N", 0.0, 0.0, 0.5579], ["N", 0.1667, 0.3333, 0.5579], ["N", 0.3333, 0.6667, 0.5579], ["N", 0.3333, 0.1667, 0.5579], ["N", 0.5, 0.5, 0.5579], ["N", 0.6667, 0.8333, 0.5579], ["N", 0.5, 0.0, 0.5579], ["N", 0.6667, 0.3333, 0.5579], ["N", 0.8333, 0.6667, 0.5579], ["N", 0.8333, 0.1667, 0.5579], ["Ga", 0.0, 0.5, 0.5139], ["Ga", 0.1667, 0.8333, 0.5139], ["Ga", 0.0, 0.0, 0.5139], ["Ga", 0.1667, 0.3333, 0.5139], ["Ga", 0.3333, 0.6667, 0.5139], ["Ga", 0.3333, 0.1667, 0.5139], ["Ga", 0.5, 0.5, 0.5139], ["Ga", 0.6667, 0.8333, 0.5139], ["Ga", 0.5, 0.0, 0.5139], ["Ga", 0.6667, 0.3333, 0.5139], ["Ga", 0.8333, 0.6667, 0.5139], ["Ga", 0.8333, 0.1667, 0.5139], ["N", 0.1667, 0.6667, 0.4995], ["N", 0.3333, 1.0, 0.4995], ["N", 0.1667, 0.1667, 0.4995], ["N", 0.3333, 0.5, 0.4995], ["N", 0.5, 0.8333, 0.4995], ["N", 0.5, 0.3333, 0.4995], ["N", 0.6667, 0.6667, 0.4995], ["N", 0.8333, 1.0, 0.4995], ["N", 0.6667, 0.1667, 0.4995], ["N", 0.8333, 0.5, 0.4995], ["N", 0.0, 0.8333, 0.4995], ["N", 1.0, 0.3333, 0.4995], ["Ga", 0.1667, 0.6667, 0.4555], ["Ga", 0.3333, 1.0, 0.4555], ["Ga", 0.1667, 0.1667, 0.4555], ["Ga", 0.3333, 0.5, 0.4555], ["Ga", 0.5, 0.8333, 0.4555], ["Ga", 0.5, 0.3333, 0.4555], ["Ga", 0.6667, 0.6667, 0.4555], ["Ga", 0.8333, 1.0, 0.4555], ["Ga", 0.6667, 0.1667, 0.4555], ["Ga", 0.8333, 0.5, 0.4555], ["Ga", 0.0, 0.8333, 0.4555], ["Ga", 1.0, 0.3333, 0.4555], ["N", 0.0, 0.5, 0.4412], ["N", 0.1667, 0.8333, 0.4412], ["N", 0.0, 0.0, 0.4412], ["N", 0.1667, 0.3333, 0.4412], ["N", 0.3333, 0.6667, 0.4412], ["N", 0.3333, 0.1667, 0.4412], ["N", 0.5, 0.5, 0.4412], ["N", 0.6667, 0.8333, 0.4412], ["N", 0.5, 0.0, 0.4412], ["N", 0.6667, 0.3333, 0.4412], ["N", 0.8333, 0.6667, 0.4412], ["N", 0.8333, 0.1667, 0.4412], ["Ga", 0.0, 0.5, 0.3972], ["Ga", 0.1667, 0.8333, 0.3972], ["Ga", 0.0, 0.0, 0.3972], ["Ga", 0.1667, 0.3333, 0.3972], ["Ga", 0.3333, 0.6667, 0.3972], ["Ga", 0.3333, 0.1667, 0.3972], ["Ga", 0.5, 0.5, 0.3972], ["Ga", 0.6667, 0.8333, 0.3972], ["Ga", 0.5, 0.0, 0.3972], ["Ga", 0.6667, 0.3333, 0.3972], ["Ga", 0.8333, 0.6667, 0.3972], ["Ga", 0.8333, 0.1667, 0.3972], ["N", 0.1667, 0.6667, 0.3828], ["N", 0.3333, 1.0, 0.3828], ["N", 0.1667, 0.1667, 0.3828], ["N", 0.3333, 0.5, 0.3828], ["N", 0.5, 0.8333, 0.3828], ["N", 0.5, 0.3333, 0.3828], ["N", 0.6667, 0.6667, 0.3828], ["N", 0.8333, 1.0, 0.3828], ["N", 0.6667, 0.1667, 0.3828], ["N", 0.8333, 0.5, 0.3828], ["N", 0.0, 0.8333, 0.3828], ["N", 1.0, 0.3333, 0.3828], ["H", 0.3333, 1.0, 0.3598], ["H", 0.1667, 0.1667, 0.3598], ["H", 0.3333, 0.5, 0.3598], ["H", 0.5, 0.8333, 0.3598], ["H", 0.6667, 0.6667, 0.3598], ["H", 0.6667, 0.1667, 0.3598], ["H", 0.8333, 0.5, 0.3598], ["H", 0.0, 0.8333, 0.3598], ["H", 1.0, 0.3333, 0.3598], ["Ga", 0.9942, 0.4986, 0.0002], ["Ga", 0.1618, 0.8342, 0.9997], ["Ga", 0.9964, 0.0021, 0.0006], ["Ga", 0.1619, 0.3336, 0.0011], ["Ga", 0.3272, 0.666, 0.9998], ["Ga", 0.3297, 0.1673, 0.9999], ["Ga", 0.4949, 0.499, 0.0008], ["Ga", 0.6614, 0.8325, 0.0007], ["Ga", 0.4952, 0.0021, 0.9993], ["Ga", 0.662, 0.3361, 0.9994], ["Ga", 0.83, 0.6686, 0.0005], ["Ga", 0.8267, 0.1675, 0.0004], ["N", 0.1621, 0.6677, 0.014], ["N", 0.3291, 0.9997, 0.0141], ["N", 0.1631, 0.1677, 0.0147], ["N", 0.328, 0.501, 0.0147], ["N", 0.4947, 0.8341, 0.0137], ["N", 0.494, 0.3331, 0.0147], ["N", 0.6622, 0.667, 0.0148], ["N", 0.8285, 0.0003, 0.0142], ["N", 0.661, 0.1666, 0.0143], ["N", 0.8303, 0.5023, 0.0144], ["N", 0.9978, 0.8361, 0.0145], ["N", 0.9948, 0.332, 0.0147], ["Ga", 0.1661, 0.6669, 0.058], ["Ga", 0.333, 1.0, 0.0581], ["Ga", 0.1666, 0.1669, 0.0584], ["Ga", 0.3328, 0.5003, 0.0584], ["Ga", 0.4992, 0.8337, 0.058], ["Ga", 0.4993, 0.3331, 0.0583], ["Ga", 0.6662, 0.6667, 0.0585], ["Ga", 0.8328, 0.0002, 0.0583], ["Ga", 0.6657, 0.1666, 0.0581], ["Ga", 0.8329, 0.5002, 0.0581], ["Ga", 1.0, 0.8337, 0.0583], ["Ga", 0.9993, 0.3331, 0.0585], ["N", 0.0, 0.5, 0.0728], ["N", 0.1667, 0.8333, 0.0728], ["N", 0.0, 0.0, 0.0728], ["N", 0.1667, 0.3333, 0.0728], ["N", 0.3333, 0.6667, 0.0728], ["N", 0.3333, 0.1667, 0.0728], ["N", 0.5, 0.5, 0.0728], ["N", 0.6667, 0.8333, 0.0728], ["N", 0.5, 0.0, 0.0728], ["N", 0.6667, 0.3333, 0.0728], ["N", 0.8333, 0.6667, 0.0728], ["N", 0.8333, 0.1667, 0.0728], ["Ga", 0.0, 0.5, 0.1168], ["Ga", 0.1667, 0.8333, 0.1168], ["Ga", 0.0, 0.0, 0.1168], ["Ga", 0.1667, 0.3333, 0.1168], ["Ga", 0.3333, 0.6667, 0.1168], ["Ga", 0.3333, 0.1667, 0.1168], ["Ga", 0.5, 0.5, 0.1168], ["Ga", 0.6667, 0.8333, 0.1168], ["Ga", 0.5, 0.0, 0.1168], ["Ga", 0.6667, 0.3333, 0.1168], ["Ga", 0.8333, 0.6667, 0.1168], ["Ga", 0.8333, 0.1667, 0.1168], ["N", 0.1667, 0.6667, 0.1311], ["N", 0.3333, 1.0, 0.1311], ["N", 0.1667, 0.1667, 0.1311], ["N", 0.3333, 0.5, 0.1311], ["N", 0.5, 0.8333, 0.1311], ["N", 0.5, 0.3333, 0.1311], ["N", 0.6667, 0.6667, 0.1311], ["N", 0.8333, 1.0, 0.1311], ["N", 0.6667, 0.1667, 0.1311], ["N", 0.8333, 0.5, 0.1311], ["N", 0.0, 0.8333, 0.1311], ["N", 1.0, 0.3333, 0.1311], ["Ga", 0.1667, 0.6667, 0.1751], ["Ga", 0.3333, 1.0, 0.1751], ["Ga", 0.1667, 0.1667, 0.1751], ["Ga", 0.3333, 0.5, 0.1751], ["Ga", 0.5, 0.8333, 0.1751], ["Ga", 0.5, 0.3333, 0.1751], ["Ga", 0.6667, 0.6667, 0.1751], ["Ga", 0.8333, 1.0, 0.1751], ["Ga", 0.6667, 0.1667, 0.1751], ["Ga", 0.8333, 0.5, 0.1751], ["Ga", 0.0, 0.8333, 0.1751], ["Ga", 1.0, 0.3333, 0.1751], ["N", 0.0, 0.5, 0.1895], ["N", 0.1667, 0.8333, 0.1895], ["N", 0.0, 0.0, 0.1895], ["N", 0.1667, 0.3333, 0.1895], ["N", 0.3333, 0.6667, 0.1895], ["N", 0.3333, 0.1667, 0.1895], ["N", 0.5, 0.5, 0.1895], ["N", 0.6667, 0.8333, 0.1895], ["N", 0.5, 0.0, 0.1895], ["N", 0.6667, 0.3333, 0.1895], ["N", 0.8333, 0.6667, 0.1895], ["N", 0.8333, 0.1667, 0.1895], ["Ga", 0.0, 0.5, 0.2335], ["Ga", 0.1667, 0.8333, 0.2335], ["Ga", 0.0, 0.0, 0.2335], ["Ga", 0.1667, 0.3333, 0.2335], ["Ga", 0.3333, 0.6667, 0.2335], ["Ga", 0.3333, 0.1667, 0.2335], ["Ga", 0.5, 0.5, 0.2335], ["Ga", 0.6667, 0.8333, 0.2335], ["Ga", 0.5, 0.0, 0.2335], ["Ga", 0.6667, 0.3333, 0.2335], ["Ga", 0.8333, 0.6667, 0.2335], ["Ga", 0.8333, 0.1667, 0.2335], ["N", 0.1667, 0.6667, 0.2479], ["N", 0.3333, 1.0, 0.2479], ["N", 0.1667, 0.1667, 0.2479], ["N", 0.3333, 0.5, 0.2479], ["N", 0.5, 0.8333, 0.2479], ["N", 0.5, 0.3333, 0.2479], ["N", 0.6667, 0.6667, 0.2479], ["N", 0.8333, 1.0, 0.2479], ["N", 0.6667, 0.1667, 0.2479], ["N", 0.8333, 0.5, 0.2479], ["N", 0.0, 0.8333, 0.2479], ["N", 1.0, 0.3333, 0.2479], ["H", 0.3333, 1.0, 0.2708], ["H", 0.1667, 0.1667, 0.2708], ["H", 0.3333, 0.5, 0.2708], ["H", 0.5, 0.8333, 0.2708], ["H", 0.6667, 0.6667, 0.2708], ["H", 0.6667, 0.1667, 0.2708], ["H", 0.8333, 0.5, 0.2708], ["H", 0.0, 0.8333, 0.2708], ["H", 1.0, 0.3333, 0.2708], ["O", 0.2451, 0.6841, 0.8371], ["Sc", 0.8219, 0.8309, 0.6995], ["Sc", 0.5118, 0.5337, 0.8735], ["Sc", 0.3096, 0.1571, 0.8712], ["Sc", 0.0224, 0.6652, 0.6963], ["O", 0.8811, 0.8282, 0.8473], ["O", 0.6005, 0.8084, 0.7375], ["O", 0.994, 0.7069, 0.9043], ["Y", 0.638, 0.1975, 0.9276], ["O", 0.0104, 0.4151, 0.7841], ["O", 0.1727, 0.3314, 0.6725], ["Sc", 0.0541, 0.5571, 0.8187], ["O", 0.1619, 0.9578, 0.7844], ["O", 0.3096, 0.3375, 0.9032], ["Sc", 0.3566, 0.3778, 0.8062], ["Sc", 0.6406, 0.8952, 0.8678], ["Sc", 0.0127, 0.8212, 0.8132], ["O", 0.1684, 0.3024, 0.7832], ["O", 0.3363, 0.4511, 0.8464], ["Sc", 0.484, 0.8292, 0.9333], ["O", 0.6348, 0.8592, 0.8011], ["O", 0.6489, 0.9846, 0.9085], ["O", 0.6507, 0.3325, 0.9597], ["O", 0.0187, 0.3591, 0.8433], ["O", 0.7931, 0.1389, 0.7798], ["Sc", 0.3472, 0.3362, 0.6964], ["O", 0.032, 0.5192, 0.6703], ["O", 0.6708, 0.5343, 0.8441], ["O", 0.562, 0.7077, 0.8498], ["O", 0.8655, 0.5057, 0.7231], ["O", 0.821, 0.1667, 0.9582], ["Sc", 0.4199, 0.7502, 0.8099], ["O", 0.1349, 0.1679, 0.8547], ["Sc", 0.2122, 0.8268, 0.7556], ["O", 0.4399, 0.1291, 0.9], ["O", 0.7777, 0.4486, 0.7801], ["O", 0.3859, 0.8986, 0.79], ["O", 0.9904, 0.1648, 0.9082], ["Y", 0.1294, 0.6499, 0.9275], ["O", 0.3322, 0.0103, 0.7307], ["Sc", 0.6559, 0.6552, 0.9361], ["O", 0.4885, 0.5155, 0.9599], ["Sc", 0.6217, 0.0627, 0.8063], ["Sc", 0.8428, 0.6541, 0.873], ["Sc", 0.9803, 0.2262, 0.804], ["O", 0.7321, 0.6554, 0.7274], ["O", 0.3221, 0.4836, 0.7233], ["O", 0.6547, 0.8378, 0.9584], ["O", 0.5118, 0.3752, 0.7255], ["Sc", 0.3109, 0.8534, 0.8622], ["O", 0.8353, 0.8613, 0.9075], ["O", 0.1617, 0.3328, 0.9588], ["Sc", 0.6409, 0.3708, 0.8144], ["Sc", 0.9676, 0.0103, 0.8728], ["O", 0.0222, 0.3389, 0.7257], ["O", 0.1915, 0.6545, 0.7276], ["O", 0.8371, 0.3183, 0.9042], ["Sc", 0.0036, 0.167, 0.7004], ["O", 0.5173, 0.4843, 0.6723], ["O", 0.3229, 0.8303, 0.9073], ["O", 0.2399, 0.9727, 0.8455], ["O", 0.9912, 0.0117, 0.9585], ["Sc", 0.687, 0.696, 0.8174], ["Sc", 0.1913, 0.999, 0.6978], ["Sc", 0.9845, 0.8392, 0.9335], ["Sc", 0.8471, 0.3438, 0.7521], ["O", 0.967, 0.0463, 0.7911], ["O", 0.3398, 0.6572, 0.6708], ["O", 0.3443, 0.2179, 0.7766], ["O", 0.8527, 0.1685, 0.6722], ["O", 0.6657, 0.2076, 0.7297], ["O", 0.0019, 0.4871, 0.9594], ["Y", 0.5225, 0.5862, 0.7482], ["Sc", 0.4846, 0.1979, 0.7457], ["O", 0.3546, 0.5838, 0.7832], ["O", 0.822, 0.0577, 0.8537], ["O", 0.5059, 0.9336, 0.8459], ["O", 0.1649, 0.8364, 0.6717], ["O", 0.1493, 0.8318, 0.9573], ["Y", 0.4921, 0.8209, 0.6984], ["Sc", 0.684, 0.49, 0.6973], ["O", 0.6693, 0.5592, 0.901], ["O", 0.8387, 0.7641, 0.7861], ["O", 0.1497, 0.0165, 0.9069], ["O", 0.5542, 0.5123, 0.7927], ["Sc", 0.7838, 0.9456, 0.7674], ["O", 0.5288, 0.005, 0.6725], ["Sc", 0.1776, 0.504, 0.6942], ["O", 0.4893, 0.6618, 0.9098], ["Sc", 0.872, 0.6373, 0.7572], ["O", 0.1549, 0.4755, 0.9079], ["O", 0.8295, 0.6983, 0.96], ["O", 0.6827, 0.3415, 0.6696], ["Sc", 0.166, 0.175, 0.9342], ["O", 0.7093, 0.2439, 0.8345], ["Sc", 0.1807, 0.4674, 0.7575], ["Sc", 0.8173, 0.0034, 0.9347], ["O", 0.4791, 0.9962, 0.9567], ["O", 0.179, 0.1648, 0.7202], ["O", 0.8902, 0.9995, 0.7279], ["Sc", 0.1714, 0.3568, 0.8717], ["O", 0.6705, 0.827, 0.6735], ["O", 0.5468, 0.1775, 0.7884], ["O", 0.8469, 0.6688, 0.6735], ["O", 0.327, 0.1649, 0.6722], ["Sc", 0.9827, 0.3283, 0.9338], ["Sc", 0.3288, 0.4981, 0.9341], ["Sc", 0.6905, 0.1837, 0.6871], ["O", 0.4254, 0.2567, 0.8339], ["Sc", 0.3462, 0.0715, 0.8057], ["O", 0.0543, 0.6904, 0.7847], ["Sc", 0.8368, 0.2438, 0.8643], ["Sc", 0.3138, 0.0005, 0.932], ["O", 0.3224, 0.6649, 0.9574], ["Sc", 0.1385, 0.1139, 0.7644], ["O", 0.9619, 0.6402, 0.8405], ["O", 0.9999, 0.9907, 0.6745], ["O", 0.3019, 0.1438, 0.9589], ["O", 0.0433, 0.811, 0.728]]}, "definitions": "The barrier for holes is the channel's valence edge less the insulator's, and that for electrons is the insulator's conduction edge less the channel's. By our own rule, the glass's valence edge passes over one filled level for every 20 anions, which in oxides usually puts it 0.2 to 0.7 eV under the highest, and with nitrogen can put it further. Its conduction edge passes over up to as many empty levels that are spread over fewer than ten atoms.", "run_times": ["r²SCAN and HSE06 on the channel's crystal (4 atoms): 11 s on 16 vCPUs (Intel Xeon).", "melt, quench and vibrations of the glass with PET-MAD, 6 runs (105 atoms): 2,386 to 2,603 s each on 4 vCPUs (AMD EPYC).", "r²SCAN relaxation of the glass in the DFT code, 6 runs (105 atoms): 114 to 541 s each on 16 vCPUs (AMD EPYC, Intel Xeon).", "levels of the glass in the DFT code, once with HSE06 and twice with dielectric-dependent PBE0, 6 runs (105 atoms): 215 to 831 s each on 16 vCPUs (AMD EPYC, Intel Xeon).", "melt and quench of the insulator on the channel with PET-MAD, 10 runs (287 atoms): 735 to 1,824 s each on 16 vCPUs (AMD EPYC, Intel Xeon).", "r²SCAN relaxation of the stack in the DFT code, 10 runs (377 atoms): 282 to 968 s each on 16 vCPUs (AMD EPYC, Intel Xeon)."]}